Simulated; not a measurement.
{"formula": "Pt2InSn", "space_group": "P-6m2", "property": "electric field gradients and quadrupole couplings", "method": {"name": "r²SCAN", "program": "dft", "known_error": "These runs use's own PAW data, which differ from the ground state's."}, "notes": ["The gradients are for atoms at rest. Vzz is the tensor's principal value of largest size. A coupling is the size of eQVzz/h, for the isotope's tabulated quadrupole moment Q (Stone, IAEA, INDC(NDS)-0833, 2021).", "Spin–orbit coupling is left out, which can move the gradients at and beside Pt, In and Sn. In our tests it moved some heavy elements' by next to nothing, and Bi's in Bi₂Se₃ by over half.", "We haven't compared a gradient at Pt with measurement, so the known error doesn't cover it."], "caution": "Some of these results are doubtful; see the notes after them.", "values": {"sites": {"Pt": {"Vzz_1e21_V_per_m2": -30.3, "asymmetry": 0.0, "Vzz_axis": "along c (towards a neighbouring Pt)"}, "In": {"Vzz_1e21_V_per_m2": 8.29, "asymmetry": 0.0, "isotope": "115In", "quadrupole_coupling_size_MHz": 155, "highest_NQR_line_MHz": 25.8}, "Sn": {"Vzz_1e21_V_per_m2": 6.28, "asymmetry": 0.0}}}, "structure": {"cell": {"a": 4.12, "c": 5.519}, "sites": [["Pt", "2g", 0, 0, 0.251], ["In", "1c", "1/3", "2/3", 0], ["Sn", "1f", "2/3", "1/3", 0.5]], "relaxed_in": "r²SCAN", "starting_structure": "a calculated one from the Open Quantum Materials Database"}, "ground_state": {"method": "r²SCAN", "program": "dft", "energy_above_hull_meV_per_atom": 1, "magnetic_order": "none"}, "notes_on_the_results": {"notes": ["By Löwdin's projections in the DFT code, Pt's d orbitals hold 9.07 electrons, and dxy + dx²−y² − (dxz + dyz)/2 − dz² is +0.10, with z along the axis of Vzz. These counts move charge from anions to cations, so they compare only between sites with like neighbours, and to about 0.03 electron. A positive imbalance makes Vzz more positive, but uneven p orbitals, which aren't counted, often outweigh it.", "The gradient at Pt is what is left of large parts that cancel.", "At In and Sn, a coarser mesh of k-points may change the gradient by up to a quarter, or by 0.04 × 10²¹ V/m² where it is small."]}, "run_times": {"this_property": ["r²SCAN single point with electric field gradients (4 atoms, 14,580 k-points): 93 s on 4 vCPUs (Intel Xeon).", "r²SCAN single point with electric field gradients on a coarser k-mesh as a check (4 atoms, 6,000 k-points): 27 s on 4 vCPUs (Intel Xeon).", "r²SCAN single point (4 atoms, 3,072 k-points): 28 s on 4 vCPUs (AMD EPYC).", "Together these used 9.9 vCPU-minutes."]}}